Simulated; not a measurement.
{"material": "amorphous SiO₂/largely crystalline HfO₂ with an oxide layer of 75% Mo and 25% Ba", "family": "dipole layers between amorphous silica and largely crystalline hafnia", "design": {"dopant": "Mo", "codopant": "Ba", "share": 25}, "added_cations_1e14_per_cm2": {"Ba": 1.81, "Mo": 5.44}, "method": "Learned potentials made this structure. NEP89 quenched the two films, and PET-MAD relaxed them, and then, with every mass set to 25 u, melted the middle of the stack at 5000 K, held it at 3200 K for 4.5 ps, cooled it to 1400 K in 9 ps and then to 100 K, and relaxed it. r²SCAN at 500 eV (PAW, Γ point, dipole correction) then relaxed it for up to 12 steps, towards 0.12 eV/Å. Atoms tagged 0 stayed where the potentials put them, and those tagged 2 moved as one body. The undoped stacks' and crystalline oxides' values were calculated beforehand in the DFT code, with the same PAW files. A threshold shift is the vacuum step of a blank, which is the same stack with a layer of HfO₂, less this stack's.", "check_against_measurements": "This method missed its check: for six elements, differences between mean shifts were 0.32 V off, where 0.25 was allowed and predicting no change gives 0.44. That supports a large change's direction, and not its size. The other quantities are unchecked. No measured shift was compared for Ba. No measured shift was compared for Mo.", "limits": "There is no silicon channel, gate metal or fixed charge, and the layer was put at the interface by hand. The potentials have no explicit long-range electrostatics. PET-MAD's energies favour large dipoles more than r²SCAN's do, so it probably exaggerates differences between layers. The slab's free faces can set its gap. The melt's height is fixed by an assumed volume for each oxide, which the added thickness mostly repeats.", "note": "This is one small glass. Its step scatters from glass to glass by 0.6 to 1.2 V, depending on the layer, so only the mean of many is a prediction. A state's shares are as the DFT code divides it among the atoms, and another division would give other shares.", "zero_of_the_shifts": "The blank only adds HfO₂ to HfO₂, which should shift nothing, yet its vacuum step lies 0.26 ± 0.05 V from that of the stack with no layer, for an unknown cause. So the zero of these shifts is unsure by about that much, and those from the blank were mostly more negative than the measured ones.", "threshold_shift_of_all_cells_V": {"mean": -0.727, "standard_error": 0.089, "cells": 125, "mean_from_the_stack_with_no_layer": -0.458}, "r2SCAN": {"vacuum_step_hafnia_less_silica_eV": -0.955, "slab_gap_eV": 3.103, "highest_filled_state_shares": {"O": 0.95, "Si": 0.01, "Hf": 0.03, "Ba": 0.0, "Mo": 0.01}, "lowest_empty_state_shares": {"O": 0.4, "Si": 0.0, "Hf": 0.03, "Ba": 0.01, "Mo": 0.56}, "threshold_shift_V": -0.1, "largest_force_left_eV_per_angstrom": 0.109, "dopants": {"Ba": {"effective_coordination_number": 5.33, "oxygen_bond_angstrom": 2.679, "share_of_its_oxygens_on_Si": 0.36, "share_of_its_oxygens_on_Hf": 0.18}, "Mo": {"effective_coordination_number": 3.9, "oxygen_bond_angstrom": 1.78, "share_of_its_oxygens_on_Si": 0.04, "share_of_its_oxygens_on_Hf": 0.52}}, "Si_O_Si_bridges": 46, "oxygens_on_one_Si": 4, "O_O_bonds": 0}, "structure_from_the_learned_potentials": {"cell_angstrom": [10.5, 10.5, 31.0], "elements": "O Si O O O Si Si Si Si O O Si O O Si O O Si O O O Si O O O O O Si Si Si O O O O O Si O Si O Si O O O Si Si O O O Si Si O O Si O Si O O O O O O Si O O Si O O O O O O Si Hf O O Hf O Hf O Hf O O Hf O Hf O O O O O Hf Hf Hf O O Hf O O O Hf O Hf O Hf O O O O Hf Hf Hf Hf O Hf O O O Hf O O O O O Hf O Hf O O O O Hf O O O O Hf O O O O O Hf O O O O O O O O Ba O O Mo O Ba O Mo O O O Mo Mo O O O Mo O O O Mo O", "tags": "0001011010000111101011011110001101000101110000011001111010000110010101112222112111222211111122212211222211112211122221122121221111122111212222111111111111111111111111111111", "positions_angstrom": [[9.705, 2.914, 5.512], [5.353, 4.503, 6.923], [2.316, 9.972, 6.037], [6.337, 3.474, 10.645], [0.91, 6.389, 7.853], [9.256, 7.936, 12.224], [5.478, 9.028, 11.095], [0.956, 6.766, 6.253], [1.51, 7.09, 11.839], [6.154, 0.969, 8.118], [7.594, 1.298, 5.95], [10.492, 2.656, 8.662], [0.578, 3.699, 7.567], [6.214, 8.173, 9.947], [4.891, 3.496, 9.86], [1.594, 7.313, 10.23], [1.863, 10.146, 10.558], [9.18, 1.547, 6.289], [5.448, 0.018, 10.477], [6.654, 5.392, 6.544], [1.072, 3.694, 11.874], [2.739, 9.54, 11.762], [1.204, 1.643, 9.04], [9.834, 9.489, 12.533], [8.328, 7.511, 13.414], [6.128, 9.049, 12.568], [8.65, 4.115, 11.755], [7.882, 5.614, 7.549], [3.874, 9.891, 6.573], [2.011, 6.292, 9.038], [10.473, 6.835, 12.233], [7.296, 6.01, 10.727], [5.508, 2.968, 6.406], [2.44, 5.816, 12.183], [10.183, 0.298, 5.939], [0.75, 9.684, 6.502], [4.953, 0.424, 5.871], [7.582, 7.345, 9.819], [9.308, 1.839, 7.887], [2.365, 4.487, 11.252], [9.796, 0.2, 10.236], [3.863, 3.927, 11.074], [0.666, 5.363, 5.43], [6.073, 1.426, 6.553], [3.725, 6.947, 6.736], [9.153, 5.271, 6.704], [5.13, 4.514, 8.544], [1.988, 4.827, 9.698], [10.05, 3.225, 11.552], [10.303, 4.247, 6.246], [4.221, 5.457, 6.278], [9.858, 3.3, 9.95], [0.774, 0.116, 9.479], [7.744, 0.495, 12.311], [7.604, 4.452, 10.423], [3.804, 10.355, 8.137], [9.945, 1.777, 12.26], [2.442, 7.147, 5.8], [4.506, 8.368, 6.498], [0.769, 9.697, 8.136], [0.193, 8.203, 6.036], [6.726, 10.319, 13.446], [3.933, 8.604, 11.165], [7.91, 7.113, 8.2], [4.909, 0.551, 9.087], [1.92, 8.435, 12.629], [7.689, 4.542, 8.77], [4.329, 2.055, 9.429], [3.37, 6.848, 8.332], [3.264, 0.227, 12.699], [8.751, 8.08, 10.661], [9.289, 0.349, 11.794], [0.899, 6.53, 25.131], [0.89, 2.528, 23.563], [0.898, 5.053, 23.747], [4.397, 1.276, 25.144], [8.816, 1.365, 17.482], [6.288, 10.134, 20.167], [2.648, 5.379, 25.563], [1.134, 2.404, 21.199], [8.249, 0.704, 20.468], [2.946, 1.126, 21.196], [6.146, 3.939, 24.037], [6.149, 0.128, 25.57], [0.895, 1.273, 25.143], [7.895, 10.306, 23.749], [5.986, 0.259, 18.352], [4.459, 6.212, 19.628], [6.191, 8.882, 21.948], [1.698, 3.201, 19.574], [2.776, 4.922, 19.813], [4.4, 2.49, 21.494], [7.897, 6.529, 25.134], [4.393, 7.777, 23.556], [0.897, 10.308, 23.742], [7.775, 2.512, 21.254], [2.645, 2.57, 25.518], [7.892, 2.529, 23.558], [9.624, 6.419, 21.739], [2.421, 9.935, 20.228], [6.149, 7.819, 25.511], [7.896, 1.278, 25.142], [4.398, 10.304, 23.755], [2.647, 3.938, 24.042], [9.715, 3.203, 21.588], [0.875, 5.398, 20.479], [2.679, 3.683, 21.924], [5.9, 4.603, 17.695], [6.146, 9.191, 24.039], [9.646, 9.194, 24.028], [0.966, 7.262, 21.558], [6.047, 0.008, 16.351], [7.758, 8.633, 19.92], [4.397, 6.524, 25.138], [2.64, 7.822, 25.509], [9.639, 2.574, 25.52], [7.892, 7.779, 23.549], [4.446, 7.552, 21.362], [9.515, 6.534, 18.912], [9.648, 5.384, 25.561], [4.396, 5.053, 23.748], [0.619, 0.609, 20.327], [9.647, 7.824, 25.499], [6.054, 4.971, 19.892], [4.393, 2.525, 23.558], [2.645, 9.19, 24.034], [9.556, 3.788, 18.8], [6.739, 8.677, 17.077], [2.602, 8.859, 21.931], [2.796, 6.354, 21.476], [7.853, 7.375, 21.559], [9.648, 0.13, 25.559], [6.147, 5.378, 25.562], [5.954, 1.214, 21.344], [6.096, 6.366, 21.517], [9.623, 9.757, 20.015], [2.642, 0.127, 25.562], [3.099, 4.584, 17.531], [7.896, 5.056, 23.746], [0.899, 7.778, 23.545], [6.144, 2.57, 25.513], [9.645, 3.941, 24.042], [6.138, 3.701, 21.868], [4.856, 4.907, 15.152], [0.861, 8.556, 20.049], [4.152, 9.931, 15.973], [9.345, 9.034, 18.045], [4.428, 3.666, 19.892], [4.333, 7.14, 16.847], [2.488, 9.6, 18.163], [9.941, 9.249, 15.359], [7.989, 4.983, 20.694], [9.522, 8.963, 21.886], [2.719, 8.012, 17.352], [2.165, 6.831, 18.494], [7.548, 5.397, 14.369], [7.497, 10.004, 14.85], [4.535, 5.269, 16.806], [4.395, 9.159, 20.077], [8.602, 6.908, 16.369], [8.361, 3.917, 16.421], [8.019, 7.686, 17.823], [3.358, 0.51, 14.602], [7.018, 6.503, 18.734], [7.133, 3.028, 19.32], [5.482, 0.626, 14.111], [9.647, 5.106, 19.895], [6.405, 2.034, 16.473], [1.638, 7.878, 16.035], [1.719, 0.041, 14.904], [7.742, 2.696, 17.494], [3.385, 2.134, 15.031]]}, "structure_after_r2SCAN": {"cell_angstrom": [10.5, 10.5, 31.0], "elements": "O Si O O O Si Si Si Si O O Si O O Si O O Si O O O Si O O O O O Si Si Si O O O O O Si O Si O Si O O O Si Si O O O Si Si O O Si O Si O O O O O O Si O O Si O O O O O O Si Hf O O Hf O Hf O Hf O O Hf O Hf O O O O O Hf Hf Hf O O Hf O O O Hf O Hf O Hf O O O O Hf Hf Hf Hf O Hf O O O Hf O O O O O Hf O Hf O O O O Hf O O O O Hf O O O O O Hf O O O O O O O O Ba O O Mo O Ba O Mo O O O Mo Mo O O O Mo O O O Mo O", "tags": "0001011010000111101011011110001101000101110000011001111010000110010101112222112111222211111122212211222211112211122221122121221111122111212222111111111111111111111111111111", "positions_angstrom": [[9.705, 2.914, 5.512], [5.353, 4.503, 6.923], [2.316, 9.972, 6.037], [6.335, 3.485, 10.643], [0.91, 6.389, 7.853], [9.222, 7.968, 12.178], [5.457, 8.985, 11.062], [0.956, 6.766, 6.253], [1.482, 7.114, 11.831], [6.154, 0.969, 8.118], [7.594, 1.298, 5.95], [10.492, 2.656, 8.662], [0.578, 3.699, 7.567], [6.175, 8.114, 9.916], [4.887, 3.501, 9.865], [1.581, 7.316, 10.22], [1.886, 10.132, 10.532], [9.18, 1.547, 6.289], [5.422, -0.025, 10.454], [6.654, 5.392, 6.544], [1.075, 3.7, 11.879], [2.757, 9.535, 11.744], [1.204, 1.643, 9.04], [9.816, 9.516, 12.476], [8.227, 7.532, 13.292], [6.148, 9.066, 12.504], [8.651, 4.094, 11.746], [7.882, 5.614, 7.549], [3.874, 9.891, 6.573], [2.011, 6.292, 9.038], [10.44, 6.867, 12.2], [7.342, 6.015, 10.726], [5.508, 2.968, 6.406], [2.414, 5.84, 12.183], [10.183, 0.298, 5.939], [0.75, 9.684, 6.502], [4.953, 0.424, 5.871], [7.58, 7.351, 9.807], [9.308, 1.839, 7.887], [2.365, 4.506, 11.262], [9.82, 0.207, 10.162], [3.863, 3.946, 11.077], [0.666, 5.363, 5.43], [6.073, 1.426, 6.553], [3.725, 6.947, 6.736], [9.153, 5.271, 6.704], [5.13, 4.514, 8.544], [1.988, 4.832, 9.703], [10.059, 3.226, 11.548], [10.303, 4.247, 6.246], [4.221, 5.457, 6.278], [9.877, 3.318, 9.946], [0.804, 0.114, 9.462], [7.73, 0.526, 12.036], [7.605, 4.455, 10.419], [3.804, 10.355, 8.137], [9.964, 1.762, 12.225], [2.442, 7.147, 5.8], [4.506, 8.368, 6.498], [0.769, 9.697, 8.136], [0.193, 8.203, 6.036], [6.795, 10.389, 13.245], [3.921, 8.549, 11.166], [7.91, 7.113, 8.2], [4.909, 0.551, 9.087], [1.895, 8.468, 12.613], [7.689, 4.542, 8.77], [4.333, 2.054, 9.443], [3.37, 6.848, 8.332], [3.332, 0.243, 12.61], [8.743, 8.129, 10.604], [9.301, 0.357, 11.695], [1.169, 6.431, 24.782], [1.16, 2.429, 23.214], [1.169, 4.954, 23.398], [4.667, 1.177, 24.795], [9.168, 1.303, 17.118], [6.565, 10.079, 19.871], [2.918, 5.28, 25.214], [1.391, 2.366, 20.855], [8.517, 0.658, 20.164], [3.212, 1.1, 20.839], [6.416, 3.84, 23.688], [6.419, 0.029, 25.221], [1.165, 1.174, 24.794], [8.165, 10.208, 23.4], [6.276, 0.307, 18.093], [4.711, 6.176, 19.213], [6.458, 8.801, 21.603], [1.958, 3.156, 19.231], [3.039, 4.869, 19.456], [4.67, 2.448, 21.144], [8.167, 6.43, 24.785], [4.663, 7.678, 23.207], [1.167, 10.209, 23.393], [8.038, 2.457, 20.931], [2.916, 2.471, 25.169], [8.162, 2.43, 23.209], [9.907, 6.325, 21.392], [2.68, 9.908, 19.907], [6.419, 7.72, 25.162], [8.166, 1.179, 24.793], [4.668, 10.205, 23.406], [2.917, 3.839, 23.693], [9.968, 3.191, 21.282], [1.154, 5.383, 20.102], [2.949, 3.629, 21.575], [6.114, 4.612, 17.288], [6.416, 9.092, 23.69], [9.916, 9.095, 23.679], [1.246, 7.201, 21.21], [6.264, 0.06, 16.119], [8.028, 8.568, 19.593], [4.667, 6.425, 24.79], [2.91, 7.723, 25.16], [9.909, 2.475, 25.171], [8.162, 7.68, 23.2], [4.705, 7.507, 20.995], [9.769, 6.475, 18.558], [9.918, 5.285, 25.212], [4.666, 4.954, 23.399], [0.874, 0.574, 20.013], [9.917, 7.726, 25.15], [6.312, 4.934, 19.494], [4.663, 2.426, 23.209], [2.915, 9.091, 23.685], [9.83, 3.704, 18.525], [7.03, 8.729, 16.778], [2.878, 8.794, 21.586], [3.083, 6.299, 21.118], [8.117, 7.274, 21.212], [9.918, 0.031, 25.21], [6.417, 5.279, 25.213], [6.22, 1.165, 21.022], [6.33, 6.308, 21.134], [9.896, 9.709, 19.712], [2.912, 0.028, 25.213], [3.294, 4.613, 17.222], [8.166, 4.958, 23.397], [1.169, 7.68, 23.196], [6.414, 2.471, 25.164], [9.915, 3.842, 23.694], [6.411, 3.646, 21.517], [4.958, 5.024, 14.847], [1.125, 8.522, 19.738], [4.326, 10.111, 15.803], [9.635, 9.015, 17.766], [4.695, 3.627, 19.536], [4.54, 7.233, 16.53], [2.672, 9.653, 17.854], [10.172, 9.569, 15.255], [8.23, 5.012, 20.319], [9.777, 8.868, 21.553], [2.91, 8.081, 17.012], [2.379, 6.888, 18.136], [7.682, 5.342, 14.211], [7.672, 10.136, 14.588], [4.712, 5.35, 16.513], [4.659, 9.129, 19.727], [8.887, 6.942, 16.052], [8.704, 3.899, 16.159], [8.289, 7.686, 17.5], [3.529, 0.71, 14.47], [7.266, 6.48, 18.348], [7.405, 3.002, 18.975], [5.602, 0.748, 13.898], [9.913, 5.07, 19.571], [6.732, 2.064, 16.182], [1.822, 7.98, 15.696], [1.876, 0.344, 14.836], [8.101, 2.651, 17.198], [3.622, 2.357, 14.791]]}, "run_times": ["melt and quench of 2 cells with the learned potential PET-MAD, 64 runs (172 atoms): 2,215 to 5,011 s each on 4 vCPUs (AMD EPYC, Intel Xeon).", "r²SCAN relaxation, 128 runs (172 atoms): 112 to 2,247 s each on 16 vCPUs (AMD EPYC, Intel Xeon).", "HSE06 single point, 4 runs (172 atoms): 556 to 752 s each on 16 vCPUs (AMD EPYC, Intel Xeon)."]}